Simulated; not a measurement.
{"formula": "Sr2Ge", "space_group": "Fm-3m", "property": "dielectric response", "method": {"name": "r²SCAN perturbation theory, at 0 K", "program": "dft", "known_error": "In our tests against measurements, in r²SCAN, electronic permittivities of main-group and closed-shell compounds were typically 4% too high (65 crystals), and static ones under 20 were 4% off (85, mostly measured at room temperature)."}, "notes": ["In our tests on crystals that have gaps under 1.5 eV and no Pb or Bi, the electronic permittivity was up to 40% off.", "The indices and the reflectance, at normal incidence, hold well below the gap and above the vibrations, and the polarisability is by Clausius and Mossotti's relation.", "The listed frequencies are harmonic, at Γ and transverse, with each degenerate set given once. Stability away from Γ wasn't calculated."], "caution": "Some of these results are doubtful; see the notes after them.", "structure": {"cell": {"a": 7.646}, "sites": [["Sr", "8c", 0.25, 0.25, 0.25], ["Ge", "4a", 0, 0, 0]], "relaxed_in": "r²SCAN", "starting_structure": "a calculated one from the Alexandria database"}, "values": {"static_permittivity": 16.2, "electronic_permittivity": 9.62, "ionic_permittivity": 6.6, "refractive_index": 3.1, "principal_refractive_indices": [3.102, 3.102, 3.102], "birefringence": 0.0, "reflectance_below_the_gap": 0.263, "electronic_polarisability_Å3_per_formula_unit": 19.8, "static_permittivity_tensor": [[16.2, 0, 0], [0, 16.2, 0], [0, 0, 16.2]], "electronic_permittivity_tensor": [[9.62, 0, 0], [0, 9.62, 0], [0, 0, 9.62]], "born_charges_e": [{"site": "Sr", "mean": 1.73}, {"site": "Ge", "mean": -3.45}], "infrared_active_frequencies_cm-1": [124], "permittivity_that_each_adds": [6.6], "other_optical_frequencies_cm-1": [121], "highest_polar_longitudinal_frequency_cm-1": 162}, "ground_state": {"method": "r²SCAN", "program": "dft", "energy_above_hull_meV_per_atom": 7, "magnetic_order": "none"}, "notes_on_the_results": {"notes": ["The k-mesh may be coarse for the vibrations. It wasn't refined further, since a small error in their forces would change the static permittivity by under 4%.", "The least direct gap is only 0.56 eV in r²SCAN, whose gaps are usually too narrow, so the electronic permittivity and the figures that grow with it may be too large. In our tests r²SCAN's ε∞ was 7% above measurement in GaAs, but 29% in Cu₂O, whose band edge has d states.", "The ions' part of the static permittivity comes from the vibration at 124 cm⁻¹, whose kinetic energy is 71% Ge and 29% Sr.", "The lowest optical vibration's kinetic energy is 100% Sr, and the highest one's 71% Ge and 29% Sr.", "The structure's symmetry forbids piezoelectricity.", "The remaining notes are on the crystal's structure and ground state.", "The crystal lies 7 meV per atom above another structure of this formula, a measured one (COD 1520914) in space group Pnma.", "At its size, the gap in r²SCAN is typically 20 to 40% too narrow, by our tests, and can be under half the real one."]}, "run_times": {"this_property": ["r²SCAN DFPT Γ-point phonons, permittivity and Born charges with their ground state (3 atoms, 7×7×7 k-mesh, further k-points of its own for the field's response): 58 s on 4 vCPUs (Intel Xeon)."]}}